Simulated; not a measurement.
{"formula": "K4SnSe4", "space_group": "Pnma", "property": "band gap under pressure", "method": {"name": "r²SCAN+rVV10, from cells of slightly less and more volume with the shape and atoms relaxed, at 0 K", "program": "dft", "known_error": "In our tests of r²SCAN on nine mostly stiff crystals without moments, the gap's dE/d ln V was on average 1.0 eV from the measured one and its dE/dP 7 meV per GPa, though a soft crystal's error per GPa can be many times that."}, "notes": ["The slopes leave out spin–orbit coupling, which can change them.", "The remaining notes are on the crystal's structure and ground state.", "The gap in r²SCAN+rVV10 is typically 20 to 30% too narrow, by our tests."], "caution": "Some of these results are doubtful; see the notes after them.", "values": {"gap_slope_with_pressure_meV_per_GPa": -20.9, "gap_slope_with_log_volume_eV": 0.33, "least_direct_gap_slope_with_log_volume_eV": 0.33, "hydrostatic_bulk_modulus_GPa": 16.0}, "structure": {"cell": {"a": 14.338, "b": 10.193, "c": 8.368}, "sites": [["K", "4a", 0, 0, 0], ["K", "4c", 0.0791, 0.25, 0.4903], ["K", "8d", 0.2238, 0.5492, 0.342], ["Sn", "4c", 0.3339, 0.25, 0.2398], ["Se", "4c", 0.17, 0.25, 0.1194], ["Se", "4c", 0.3245, 0.25, 0.5439], ["Se", "8d", 0.0826, 0.5475, 0.6469]], "relaxed_in": "r²SCAN+rVV10", "starting_structure": "a calculated one from the Materials Project"}, "ground_state": {"method": "r²SCAN+rVV10", "program": "dft", "energy_above_hull_meV_per_atom": 0, "band_gap_eV": 2.15, "band_gap_with_spin_orbit_eV": 2.1, "magnetic_order": "none"}, "notes_on_the_results": {"notes": ["With 2% less and more volume (steps of 0.02 in ln V), and the shape and atoms relaxed, the pressure changes by +0.34 and −0.30 GPa, which is a bulk modulus of 16.0 GPa. Each 1% of volume changes a by 0.68%, b by 0.26% and c by 0.05%.", "The r²SCAN+rVV10 gap changes by −7 meV when squeezed and by +7 meV when stretched, so dE/d ln V is 0.33 eV and dE/dP is −20.9 meV per GPa.", "The gap stays direct, so the least direct gap has nearly the same slope.", "A slope of under 1 eV in the volume is within the method's error, so even its sign is unsure.", "The remaining notes are on the crystal's structure and ground state.", "Learned potentials relaxed some other structures of this formula and put them higher, and DFT didn't calculate them, so one may still be lower."]}, "run_times": {"this_property": ["r²SCAN+rVV10 relaxation in a fixed cell, 6 runs (36 atoms, 36 k-points): from 36 s (4 steps) to 2.3 min (5 steps) on 16 vCPUs, summing to 7.3 min.", "r²SCAN+rVV10 single point with band energies, 3 runs (36 atoms, bands at 32 k-points): from 22 s (8 k-points) to 68 s (12 k-points) on 16 vCPUs, summing to 2.2 min.", "Together these used 2.5 vCPU-hours."]}}